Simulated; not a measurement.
{"formula": "LaCuOSe", "space_group": "P4/nmm", "property": "Bader charges", "method": {"name": "r²SCAN, with Bader's analysis of the density", "program": "our DFT code", "known_error": "In our tests on over 100 crystals, our DFT code's and VASP's mean charges of an element differed by 0.01 e in the median, and by about 0.3 e at most, in perchlorates, where our DFT code's match a calculation with all the electrons."}, "notes": ["A Bader charge is not an oxidation state: in a salt it's usually smaller, and in an alloy it also counts how the atoms share the space.", "Our own script averages the atoms' charges, and gives any maximum of the density on a bond between two like atoms of a non-metal or metalloid to those atoms.", "The remaining notes are on the crystal's structure and ground state.", "r²SCAN puts Cu's and Ag's filled d levels too high, so such a compound's gap is typically 0.6 to 1.1 eV too narrow, and can close."], "structure": {"origin_choice": 2, "cell": {"a": 4.057, "c": 8.819}, "sites": [["La", "2c", 0.25, 0.25, 0.3597], ["Cu", "2a", 0.75, 0.25, 0], ["O", "2b", 0.75, 0.25, 0.5], ["Se", "2c", 0.25, 0.25, 0.8331]], "relaxed_in": "r²SCAN", "starting_structure": "a measured one from the Crystallography Open Database"}, "values": {"mean_charges_e": {"La": 2.03, "Cu": 0.35, "O": -1.34, "Se": -1.04}, "mean_basin_volumes_Å3": {"La": 19.4, "Cu": 13.7, "O": 13.1, "Se": 26.3}}, "ground_state": {"method": "r²SCAN", "program": "our DFT code", "energy_above_hull_meV_per_atom": 0, "magnetic_order": "none"}, "run_times": {"this_property": ["Our DFT code, r²SCAN single point with Bader charges (8 atoms, 294 k-points): 9 s on 4 vCPUs (AMD EPYC)."]}}